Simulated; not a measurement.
{"formula": "SrAuZn2Al", "space_group": "I4mm", "property": "Bader charges", "method": {"name": "r²SCAN, with Bader's analysis of the density", "program": "our DFT code", "known_error": "In our tests on over 100 crystals, our DFT code's and VASP's mean charges of an element differed by 0.01 e in the median, and by about 0.3 e at most, in perchlorates, where our DFT code's match a calculation with all the electrons."}, "notes": ["A Bader charge is not an oxidation state: in a salt it's usually smaller, and in an alloy it also counts how the atoms share the space.", "Our own script averages the atoms' charges, and gives any maximum of the density on a bond between two like atoms of a non-metal or metalloid to those atoms.", "Electrons between the atoms, as in an electride, count as an atom's unless the density has a maximum there.", "The values leave out spin–orbit coupling."], "values": {"mean_charges_e": {"Sr": 1.41, "Au": -1.48, "Zn": -0.36, "Al": 0.78}, "mean_basin_volumes_Å3": {"Sr": 19.1, "Au": 30.7, "Zn": 20.1, "Al": 15.2}}, "structure": {"cell": {"a": 4.472, "c": 10.516}, "sites": [["Sr", "2a", 0, 0, 0], ["Au", "2a", 0, 0, 0.3876], ["Zn", "4b", 0, 0.5, 0.25], ["Al", "2a", 0, 0, 0.6276]], "relaxed_in": "r²SCAN", "starting_structure": "a calculated one from the Open Quantum Materials Database"}, "ground_state": {"method": "r²SCAN", "program": "our DFT code", "energy_above_hull_meV_per_atom": 64, "magnetic_order": "none"}, "run_times": {"this_property": ["Our DFT code, r²SCAN single point with Bader charges (5 atoms, 864 k-points): 24 s on 4 vCPUs (AMD EPYC)."]}}